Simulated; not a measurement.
{"formula": "YCu2O4", "space_group": "C2/c", "property": "refractive index and optical absorption", "method": {"name": "r²SCAN by independent particles, moved to HSE06's gap, without excitons, local fields, phonons or spin–orbit coupling", "program": "dft", "known_error": "We have no test on magnets, and in our tests on 54 other crystals with direct gaps over 1.2 eV, it missed the refractive index measured below the gap by 3% on average."}, "notes": ["HSE06 can hold up moments and open a false gap in a compound of more than divalent copper that is really a metal.", "The onsets share the error of HSE06's gap. In our tests on nine magnetic oxides of copper, HSE06's gap was always wider than the measured one, by 1.4 eV on average.", "Coordinates of k are in the reciprocal axes of the conventional cell.", "The remaining notes are on the crystal's structure and ground state.", "r²SCAN can choose the wrong magnetic order, or give one to a crystal that really has none."], "caution": "Some of these results are doubtful; see the notes after them.", "values": {"refractive_index_at_long_wavelengths": 2.6, "electronic_permittivity": 6.76, "refractive_index_at_589_nm": 3.67, "refractive_index_at_589_nm_by_polarisation": {"at 60° from c": 3.18, "at 17° from a": 3.73, "along b": 4.07}, "birefringence_at_long_wavelengths": 0.608, "birefringence_at_589_nm": 0.892, "abbe_number": null, "onset_of_direct_absorption_at_1_per_μm_eV": 1.88, "onset_above_band_gap_eV": 0.05, "onset_of_direct_absorption_at_10_per_μm_eV": 1.92, "direct_absorption_at_589_nm_per_μm": 16, "efficiency_of_an_ideal_solar_cell_0.5_μm_thick_by_direct_absorption_percent": 21.1}, "structure": {"cell": {"a": 7.847, "b": 9.557, "c": 5.601, "beta": 133.7}, "sites": [["Y", "4e", 0, 0.3752, 0.25], ["Cu", "4a", 0, 0, 0], ["Cu", "4c", 0.25, 0.25, 0], ["O", "8f", 0.1536, 0.1785, 0.1951], ["O", "8f", 0.2104, 0.4251, 0.0997]], "relaxed_in": "r²SCAN", "starting_structure": "a calculated one from the Materials Project"}, "ground_state": {"method": "r²SCAN", "program": "dft", "energy_above_hull_meV_per_atom": 0, "magnetic_order": "antiferromagnetic"}, "notes_on_the_results": {"notes": ["Every transition is moved up by 1.43 eV, which makes the least direct gap 1.88 eV, as in HSE06. The band gap in HSE06 is 1.84 eV, and without phonons nothing is absorbed between the two.", "The transition across r²SCAN's least direct gap, at a point near k = (0.1, 1, 0.06), is weak: its Kane energy 2|p|²/m is 0.16 eV, as a mean over polarisations. No transition at that point up to 3.0 eV higher has a mean Kane energy of 1 eV. But absorption is strong just above that gap, so the transition across the least direct gap doesn't describe the edge.", "Some polarisation reaches 1 per μm at 1.88 eV, and at 1.99 eV all of them do, a spread of 0.11 eV.", "Up to 9 eV, the mean ε₂, smoothed, has peaks of 8.7 at 2.2 eV, 7.0 at 4.3 eV and 2.3 at 6.8 eV.", "Light of 589 nm lies above the direct gap, so the index there is the real part of a complex one, which we haven't tested and which can change fast with the wavelength. The mean index doesn't rise from 656 nm to 486, where it is 3.59 and 1.81, so it has no Abbe number.", "Sunlight (AM1.5G) offers 18.6 mA/cm² above the band gap of 1.84 eV, of which a film 500 nm thick on a mirror, with no reflection at its front, absorbs 14.9. With only the radiative loss of a perfect absorber with that gap, a film's efficiency would be 21.1%. That is as uncertain as the absorption near the edge.", "The shift exceeds the gap that it corrects, so the strength of the absorption near the edge is uncertain. Where that absorption is strong, the index is uncertain too, even at long wavelengths. In a magnet one shift for all transitions is crude, and those within an ion's own shell, which colour many such crystals, are missing.", "The remaining notes are on the crystal's structure and ground state.", "Without a U, the gap in r²SCAN of a compound with moments on an open d shell can be several times too narrow."]}, "run_times": {"this_property": ["HSE06 single point with band energies (14 atoms, 48 k-points, bands at 4 k-points, spin-polarised): 2.6 min on 16 vCPUs (AMD EPYC).", "r²SCAN single point with independent-particle optics, 2 runs (14 atoms, 245 k-points, spin-polarised): 52 s (1 k-point for the optics, 27 empty bands) and 7.5 min (47 empty bands) on 16 vCPUs.", "Together these used 2.9 vCPU-hours."]}}